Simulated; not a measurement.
{"formula": "Er", "space_group": "P6_3/mmc", "property": "electric field gradients and quadrupole couplings", "method": {"name": "r²SCAN", "program": "our DFT code", "known_error": "In our tests on 74 crystals, none a known magnet or with a U, 83 quadrupole couplings lay typically 10% from the measured ones, but small ones can be far off, and in four salts with nearly degenerate d orbitals Fe's Mössbauer splittings were mostly 1.6 to 3 times too large."}, "notes": ["The gradients are for atoms at rest. Vzz is the tensor's principal value of largest size, in 10²¹ V/m², and η its asymmetry.", "The gradients are those of the magnetic state, whose order, uneven filling of the orbitals or slight distortion can give a site a gradient or an asymmetry that the structure's symmetry forbids.", "In our tests on five metals of lanthanides with 4f in the core, each relaxed in both codes, our DFT code's and VASP's gradients at atoms other than the lanthanide and Pt differed by up to a quarter, and small ones and their asymmetries by more.", "The remaining notes are on the crystal's structure and ground state.", "Er is calculated as trivalent, with its 4f electrons held in the core, so their moment and levels are left out. Its PAW file is pslibrary's, regenerated with an added f projector that was set by agreement with VASP.", "r²SCAN can give a metal moments that are too large, or that the real one lacks, and can choose the wrong order."], "values": {"sites": null}, "structure": {"cell": {"a": 3.553, "c": 5.693}, "sites": [["Er", "2c", "1/3", "2/3", 0.25]], "relaxed_in": "r²SCAN", "starting_structure": "a measured one from the Crystallography Open Database"}, "ground_state": {"method": "r²SCAN", "program": "our DFT code", "energy_above_hull_meV_per_atom": 0, "magnetic_order_without_4f_moments": "ferromagnetic"}, "notes_on_the_results": {"notes": ["At Er, Vzz = +3.23 along c and η = 0.", "Nothing at Er counts as a value, since the 4f electrons are frozen as a round shell, which leaves out their own gradient."]}, "run_times": {"this_property": ["Our DFT code, r²SCAN single point with electric field gradients (2 atoms, 19,220 k-points, spin-polarised): 27 s on 16 vCPUs (Intel Xeon).", "Our DFT code, r²SCAN single point with electric field gradients (2 atoms, 7,935 k-points, spin-polarised): 2.2 min on 4 vCPUs (Intel Xeon).", "Together these used 16 vCPU-minutes."]}}